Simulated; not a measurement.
{"step": "TiCpCl3* + Al(CH3)2* → TiCpCl2* + Al(CH3)2Cl*", "abbreviations": {"Cp": "cyclopentadienyl, C5H5"}, "face": "Al₃Ti(110)", "about": "Part of a network of reactions for the thermal atomic layer deposition of Al3Ti on itself. The slab was cut from the crystal at rev-vdW-DF2's lattice (a = 3.833, c = 8.610 Å), and is 8.1 Å thick, with its lowest 57% of atoms held and Al outermost. In rev-vdW-DF2 it had the lowest surface energy of 23 endings of 9 low-index faces that aren't polar, each in its smallest cell, at chemical potentials midway between those of the film's equilibria with its two neighbouring solids. In rev-vdW-DF2's tests of this slab with Cl, CO and an adatom, a finer k-mesh than the energies' moved an energy of adsorption by up to 0.03 eV (1.9%), a wider cell (where the site was the same) by 0.007 eV (0.5%), and more held layers by 0.07 eV (4.5%), where the percentages are of those energies' mean size.", "method": "Plane-wave PAW DFT in our DFT code. rev-vdW-DF2 made the structures and vibrations, from starts that learned potentials proposed, and r²SCAN+rVV10, optB88-vdW and RPBE are single points on those structures. optB88-vdW is close kin to rev-vdW-DF2, so their agreement shows little, and RPBE has no dispersion, so it binds large fragments too weakly. A star marks what is adsorbed. Each fragment is alone in its cell on a clean face, where a film that grows is crowded and rough. Energies are electronic, with no zero-point energy unless they say so. The slab is Al88Ti24, with its lowest 64 atoms held, in a cell of 1.87 nm² by 27.5 Å, with a dipole correction. Its k-mesh is 2×2 shifted for structures and 2×2 shifted for energies, which are extrapolated from a Gaussian smearing of 0.2 eV. Each energy had a search for lower electronic states. rev-vdW-DF2's also tested for a magnet, and the other methods have spin only where it found one. Wavenumbers are with the slab held still, so by the reduced mass the stretch of a bond to one of its atoms is too low, by up to about half where that atom is much the lighter. Reactants and products are each at their lowest found, and apart, from runs that aren't among those timed here. For a metal complex that any cycle doses, a whole silane, H2, O2, O3 and N2O, that is only among the forms in which it lands from the gas. Atoms count as bonded within 1.22 times the sum of their covalent radii plus 0.1 Å, and hollows of different stacking aren't told apart.", "search": "The learned potential PET-MAD began 18 scans and 40 guesses with the bonds half made, and refined the lowest, which it also tried at 24 other places. Another learned potential climbed from 32 copies of the lowest tops. DFT tried 2 of the lowest paths, and a lower one may exist. Moves between sites and conformers are taken to be faster than the step. One calculator jumped between all these structures, which is the likely cause of any warning on its trajectory's energy.", "known_errors": ["Against 15 barriers of small molecules on Ru, Rh, Ir and NiAl, derived from measurements (three are those of functionals that match molecular beams, one of them RPBE), the mean absolute error was 0.41 eV (46% of the mean size) in rev-vdW-DF2, 0.50 (55%) in r²SCAN+rVV10, 0.35 (39%) in optB88-vdW and 0.16 (18%) in RPBE. On average rev-vdW-DF2 put the 7 from the gas 0.56 eV (77%) too low, the 5 splittings on the surface 0.29 eV (31%) too low and the 3 recombinations 0.28 eV (22%) too high. In rev-vdW-DF2, 29 differences between them of over 0.2 eV (0.87 on average) were 58% off, and 86% had the right sign. So rev-vdW-DF2 missed our pass mark (0.2 eV and 25%, with differences under 50% off and 85% right in sign). RPBE met it. Trends between faces are barely tested. No measured case had a halogen, a precursor or a large ligand, or was on Mo or a silicide.", "In all 26 whole reactions that were checked against tabulated enthalpies (of metal halides, carbonyls and RuO₄), all four methods put the way from the gaseous precursor to the film too far uphill, by a mean 1.6 to 1.9 eV a molecule (47% to 57% of the mean size). Their spread doesn't show this error, and how it's shared among the steps is unknown.", "A random 162 steps were searched again on PET-MAD alone, about three times as hard and from another seed. In rev-vdW-DF2 its top was over 0.1 eV lower (about 14% of a typical barrier) in 24, and that much higher in 11. Only 10 of the lower ones were converged saddles that lead to the products, and those were at most 0.5 eV lower.", "As a test of the program alone, VASP made r²SCAN+rVV10 single points on the same structures for 1099 steps of smaller fragments without spin. Its barriers differed from our DFT code's by a mean 0.004 eV (0.6% of their mean size), and by at most 0.03."], "outcome": "The top is a saddle that was converged on DFT's forces, with a negative curvature along its mode. DFT relaxations from its two sides gave the structures before and after it. Those could stop at 0.05 eV/Å, so either may be a shelf and no true minimum.", "top_above_the_reactants_eV": {"rev-vdW-DF2": -0.1, "r²SCAN+rVV10": -0.05, "optB88-vdW": -0.03, "RPBE": 0.6, "range": "0.70 eV, 359% of their mean size (0.07 eV without RPBE)"}, "reaction_energy_eV": {"rev-vdW-DF2": -0.81, "r²SCAN+rVV10": -0.77, "optB88-vdW": -0.7, "RPBE": -0.28, "range": "0.53 eV, 83% of their mean size (0.11 eV without RPBE)", "signs": "agree"}, "rates": {"about": "By transition-state theory, at kT/h over the highest in free energy of the top and the two sides, with no tunnelling, diffusion or count of equivalent paths. Where two fragments meet, a constant is per site, and is to be multiplied by both coverages. The adsorbate's atoms vibrate harmonically on a rigid slab, with imaginary modes and those under 50 cm⁻¹ raised to that, which understates the entropy of what is loosely bound.", "°C": [200, 300, 400], "forward": {"rev-vdW-DF2_zero_point_change_to_the_top_eV": 0.01, "rev-vdW-DF2_prefactor_over_the_top_at_300_°C_per_s": "1.0e+11", "log10_rate_constant_per_s": {"rev-vdW-DF2": [12.0, 11.8, 11.7], "r²SCAN+rVV10": [11.4, 11.4, 11.3], "optB88-vdW": [11.3, 11.3, 11.2], "RPBE": [4.6, 5.7, 6.5], "range": [7.4, 6.1, 5.2], "range_without_RPBE": [0.7, 0.5, 0.5]}}, "backward": {"rev-vdW-DF2_zero_point_change_to_the_top_eV": 0.01, "rev-vdW-DF2_prefactor_over_the_top_at_300_°C_per_s": "1.0e+12", "log10_rate_constant_per_s": {"rev-vdW-DF2": [4.3, 5.7, 6.6], "r²SCAN+rVV10": [4.2, 5.5, 6.5], "optB88-vdW": [4.9, 6.1, 7.0], "RPBE": [2.6, 4.2, 5.4], "range": [2.3, 1.9, 1.6], "range_without_RPBE": [0.7, 0.6, 0.5]}}}, "in_rev-vdW-DF2": {"apart": {"TiCpCl3*": "Cl to 1 Al (×2)", "Al(CH3)2*": "Al to 4 Al and 1 Ti", "Al(CH3)2Cl*": "Al to 4 Al and 1 Ti; Cl to 2 Al", "TiCpCl2*": "Ti to 4 Al and 1 Ti; Cl to 1 Al (×2)"}, "along_the_path": {"before": {"eV_against_the_top_on_the_structures_mesh": -0.06, "parting_Ti1–Cl12_Å": 2.59, "forming_Cl12–Al15_Å": 3.23, "bonded": "Ti to 1 Al; Cl to 1 Al (×3); Al to 4 Al and 1 Ti"}, "top": {"eV_against_the_top_on_the_structures_mesh": 0.0, "parting_Ti1–Cl12_Å": 3.05, "forming_Cl12–Al15_Å": 2.98, "bonded": "Ti to 3 Al and 1 Ti; Cl to 1 Al (×3); Al to 4 Al and 1 Ti"}, "after": {"eV_against_the_top_on_the_structures_mesh": -0.75, "parting_Ti1–Cl12_Å": 5.17, "forming_Cl12–Al15_Å": 2.4, "bonded": "Ti to 4 Al and 1 Ti; Cl to 1 Al (×3); Al to 4 Al and 1 Ti; C to 1 Al"}}, "at_the_top": {"bonds_to_the_slab_Å": {"Ti1–Al(s)": [3.1, 3.12, 3.24], "Ti1–Ti(s)": [3.29], "Cl12–Al(s)": [2.34], "Cl13–Al(s)": [2.36], "Cl14–Al(s)": [2.25], "Al15–Ti(s)": [2.87], "Al15–Al(s)": [2.94, 3.04, 3.06, 3.09]}, "own_bonds_Å": {"Ti1–C2": 2.35, "Ti1–C4": 2.42, "C2–C4": 1.43, "Ti1–C6": 2.47, "C4–C6": 1.42, "Ti1–C8": 2.43, "C6–C8": 1.41, "Ti1–C10": 2.38, "C2–C10": 1.42, "C8–C10": 1.42, "Ti1–Cl13": 2.48, "Ti1–Cl14": 2.58, "Al15–C16": 2.0, "Al15–C20": 2.01}, "bader_charge_e": -1.43, "bader_charges_e": {"Ti1": 1.41, "C2": -0.17, "C4": -0.21, "C6": -0.11, "C8": -0.12, "C10": -0.11, "Cl12": -0.83, "Cl13": -0.77, "Cl14": -0.79, "Al15": 1.47, "C16": -0.7, "C20": -0.7}, "work_function_eV": {"clean": 4.31, "with_it": 4.24}, "d_band_centre_of_the_bonded_atoms_when_clean_eV": 1.23, "moment_of_the_cell_μB": 0.43, "largest_move_of_a_slab_atom_Å": 0.2, "wavenumbers_cm-1": "98i 37 46 48 58 60 72 98 126 129 132 134 140 146 162 164 171 180 186 193 225 237 240 269 276 308 329 533 556 567 583 587 605 624 702 792 807 812 827 837 900 917 999 1008 1051 1060 1126 1154 1160 1246 1357 1363 1388 1391 1397 1403 1423 1430 2898 2906 2957 2972 2987 2991 3081 3117 3138 3168 3201", "structure_Å": "Ti1 0.00 0.00 2.04; C2 -1.04 1.81 3.13; H3 -1.94 2.23 2.69; C4 0.30 2.25 2.89; H5 0.59 3.16 2.36; C6 1.17 1.44 3.67; H7 2.25 1.54 3.71; C8 0.39 0.51 4.38; H9 0.76 -0.27 5.05; C10 -0.97 0.76 4.08; H11 -1.82 0.22 4.50; Cl12 3.02 -0.37 2.16; Cl13 0.46 -2.40 2.49; Cl14 -2.38 -0.97 2.25; Al15 5.26 1.51 1.60; C16 6.52 0.48 2.76; H17 5.94 -0.12 3.48; H18 7.21 -0.20 2.24; H19 7.12 1.20 3.34; C20 4.36 2.88 2.76; H21 5.02 3.76 2.92; H22 4.22 2.44 3.76; H23 3.39 3.27 2.40; Ti(s) 0.28 -0.17 -1.23; Al(s) -2.12 -1.00 0.01; Al(s) 0.56 2.31 0.02; Al(s) 0.14 -2.65 0.17; Al(s) 2.72 0.64 0.07; Ti(s) 5.11 1.49 -1.26; Al(s) 7.53 2.37 -0.04; Al(s) 5.38 4.06 -0.04; Al(s) 4.91 -1.04 -0.05"}}, "notes": ["TiCpCl3* is taken as it lands from the gas, with no full bond from its Ti to the slab. A form with one may be much lower, and may be the one in which it lands on another face.", "Whatever has over nine atoms other than H is in a wider cell than the rest. Each energy is taken against its own cell's clean slab.", "Past the top further bonds part, to give TiCpCl2* + Al(CH3)Cl* + CH3*, so the path doesn't end at the equation's products, and any backward rate follows only from detailed balance.", "In rev-vdW-DF2, r²SCAN+rVV10, optB88-vdW the top lies below the reactants or the products, so the barrier is only the rise to the higher of those."], "doubts": ["Some of these results are doubtful; see the notes after them."], "notes_on_the_results": {"doubts": ["TiCpCl3* has a moment in r²SCAN+rVV10 that differs from rev-vdW-DF2's by over 2 μB, so that energy may include the slab's own magnetism.", "TiCpCl2* has a moment in r²SCAN+rVV10 that differs from rev-vdW-DF2's by over 2 μB, so that energy may include the slab's own magnetism.", "The minimum just before the top, with the reactants side by side, lies 0.16 eV below them apart, so the barrier from there is that much higher."]}, "run_times": ["a search for a fragment's poses with the learned potential PET-MAD (126 atoms): 794 s on 16 vCPUs (AMD EPYC).", "a search for a step's saddles with the learned potential PET-MAD (135 atoms): 2,411 s on 16 vCPUs (AMD EPYC).", "rev-vdW-DF2 search for a saddle and its ends in our DFT code, with the learned potential PET-MAD choosing the steps, 2 runs (135 atoms): 1,860 to 6,637 s each on 16 vCPUs (AMD EPYC, Intel Xeon).", "rev-vdW-DF2 relaxation of a slab in our DFT code (112 atoms): 39 s on 16 vCPUs (AMD EPYC).", "rev-vdW-DF2 single point on a slab in our DFT code, with a search for lower electronic states, 3 runs (112 to 135 atoms): 21 to 200 s each on 16 vCPUs (AMD EPYC).", "r²SCAN+rVV10 single point on a slab in our DFT code, with a search for lower electronic states, 2 runs (112 to 135 atoms): 121 to 1,215 s each on 16 vCPUs (AMD EPYC).", "optB88-vdW single point on a slab in our DFT code, with a search for lower electronic states, 2 runs (112 to 135 atoms): 41 to 193 s each on 16 vCPUs (AMD EPYC).", "RPBE single point on a slab in our DFT code, with a search for lower electronic states, 2 runs (112 to 135 atoms): 27 to 136 s each on 16 vCPUs (AMD EPYC).", "searches for saddles and their ends with a learned potential, and not DFT (135 atoms): 13 s on one shared H100.", "rev-vdW-DF2 force constants of an adsorbate by finite differences in our DFT code, 4 runs (135 atoms): 1,301 to 4,243 s each on 16 vCPUs (AMD EPYC, Intel Xeon)."]}